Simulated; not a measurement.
{"fragment": "Cu(CH3N(CH3)CH2C(CH3)O)(dmap)", "formula": "CuC10H23N2O2", "abbreviations": {"dmap": "1-dimethylamino-2-propoxide, C5H12NO"}, "face": "Cu(111)", "about": "Part of a network of reactions for the thermal atomic layer deposition of Cu on itself. The slab was cut from the crystal at rev-vdW-DF2's lattice (a = 3.608 Å), and is 6.2 Å thick, with its lowest 50% of atoms held. In rev-vdW-DF2's tests of this slab with Cl, CO and an adatom, a finer k-mesh than the energies' moved an energy of adsorption by up to 0.02 eV (1.4%), a wider cell (where the site was the same) by 0.03 eV (2.2%), and more held layers by 0.04 eV (3.0%), where the percentages are of those energies' mean size.", "method": "Plane-wave PAW DFT. rev-vdW-DF2 made the structures and vibrations, from starts that learned potentials proposed, and r²SCAN+rVV10, optB88-vdW and RPBE are single points on those structures. optB88-vdW is close kin to rev-vdW-DF2, so their agreement shows little, and RPBE has no dispersion, so it binds large fragments too weakly. A star marks what is adsorbed. Each fragment is alone in its cell on a clean face, where a film that grows is crowded and rough. Energies are electronic, with no zero-point energy unless they say so. The slab is Cu100, with its lowest 50 atoms held, in a cell of 1.41 nm² by 25 Å, with a dipole correction. Its k-mesh is 2×2 shifted for structures and 3×3 shifted for energies, which are extrapolated from a Gaussian smearing of 0.2 eV. Each energy had a search for lower electronic states. rev-vdW-DF2's also tested for a magnet, and the other methods have spin only where it found one. Free molecules and solids were relaxed in rev-vdW-DF2 too, in cells and meshes of their own, and each method has one cutoff for them and the slab. Atoms count as bonded within 1.22 times the sum of their covalent radii plus 0.1 Å, and hollows of different stacking aren't told apart. Wavenumbers are with the slab held still, so by the reduced mass the stretch of a bond to one of its atoms is too low, by up to about half where that atom is much the lighter.", "search": "The learned potential PET-MAD relaxed 112 starts, which were made by docking it at random sites. It then tried 96 changes to the lowest. Another learned potential relaxed 144 more starts. DFT relaxed 4 of the proposed structures.", "known_errors": ["Against 9 binding energies of H, O and small molecules on Ru, Rh and Ir, derived from measurements, the mean absolute error was 0.33 eV (29% of the mean size) in rev-vdW-DF2, 0.49 (43%) in r²SCAN+rVV10, 0.33 (29%) in optB88-vdW and 0.29 (25%) in RPBE. In rev-vdW-DF2, all of them were too strong. RPBE's error is mostly that of NH₃ and two alkanes, which it binds too weakly or not at all. In rev-vdW-DF2, 7 differences between them of over 0.2 eV (0.61 on average) were 25% off, and 100% had the right sign. So rev-vdW-DF2 missed our pass mark (0.2 eV and 25%, with differences under 50% off and 85% right in sign). Trends between faces are barely tested. No measured case had a halogen, a precursor or a large ligand, or was on Mo or a compound.", "In all 26 whole reactions that were checked against tabulated enthalpies (of metal halides, carbonyls and RuO₄), all four methods put the way from the gaseous precursor to the film too far uphill, by a mean 1.6 to 1.9 eV a molecule (47% to 57% of the mean size). Their spread doesn't show this error, and how it's shared among the steps is unknown.", "A random 75 early fragments were searched again, about three times as hard and from another seed. In rev-vdW-DF2 that found a state over 0.1 eV lower (3% of a mean formation energy) in 6 of them, by at most 0.8 eV. The larger ones among them had had about 50 to 65 starts on PET-MAD, where later ones have 112."], "first_starts_that_became_something_else_on_PET-MAD": {"Cu(dmap)* + CH3N(CH3)CH2C(CH3)O*": 4, "Cu(CH3N(CH3)CH2CH(CH3)OC(CH3)(O)CH2N(CH3)CH3)*": 1}, "formation_energy_eV": {"reaction": "Cu(solid) + 10 CH4(g) + 2 H2O(g) + 2 NH3(g) → Cu(CH3N(CH3)CH2C(CH3)O)(dmap)* + 13.5 H2(g)", "rev-vdW-DF2": 8.63, "r²SCAN+rVV10": 9.32, "optB88-vdW": 8.15, "RPBE": 13.14, "range": "4.99 eV, 51% of their mean size (1.17 eV without RPBE)", "signs": "agree"}, "in_rev-vdW-DF2": {"bonded": "Cu to 3 Cu; O to 3 Cu", "bonds_to_the_slab_Å": {"Cu1–Cu(s)": [2.42, 2.46, 2.54], "O8–Cu(s)": [2.02, 2.04, 2.05]}, "own_bonds_Å": {"C2–C6": 1.52, "C6–O8": 1.43, "C6–C9": 1.53, "Cu1–N12": 2.12, "C9–N12": 1.48, "N12–C13": 1.48, "N12–C17": 1.48, "C21–C25": 1.49, "Cu1–O26": 2.09, "C25–O26": 1.24, "C25–C27": 1.51, "C27–N30": 1.45, "N30–C31": 1.46, "N30–C35": 1.46}, "bader_charge_e": -0.22, "bader_charges_e": {"Cu1": 0.39, "C2": 0.01, "C6": 0.5, "O8": -1.08, "C9": 0.29, "N12": -0.94, "C13": 0.31, "C17": 0.28, "C21": -0.02, "C25": 0.9, "O26": -1.14, "C27": 0.3, "N30": -0.95, "C31": 0.33, "C35": 0.32}, "work_function_eV": {"clean": 5.04, "with_it": 3.43}, "d_band_centre_of_the_bonded_atoms_when_clean_eV": -2.45, "largest_move_of_a_slab_atom_Å": 0.16, "wavenumbers_cm-1": "31 42 51 55 56 64 75 81 88 104 114 121 130 142 159 171 177 180 192 216 224 246 257 281 283 301 317 342 343 375 386 416 435 449 456 479 522 539 590 796 828 844 852 883 900 911 951 988 1007 1012 1028 1036 1041 1073 1081 1086 1100 1128 1144 1147 1167 1175 1224 1251 1260 1261 1282 1301 1318 1343 1346 1357 1377 1383 1388 1389 1402 1406 1417 1419 1424 1425 1428 1435 1437 1440 1441 1447 1452 1458 1613 2737 2817 2820 2832 2835 2859 2875 2883 2887 2915 2919 2942 2958 2970 2978 2989 2994 3001 3004 3018 3026 3055 3077", "poses_and_their_eV_above_it_on_the_structures_mesh": [["Cu to 3 Cu; O to 3 Cu", 0.0], ["Cu to 3 Cu; O to 3 Cu", 0.06], ["Cu to 3 Cu; O to 3 Cu", 0.11]], "structure_Å": "Cu1 0.00 0.00 2.02; C2 -3.95 -2.65 3.28; H3 -3.99 -2.65 4.38; H4 -3.85 -3.70 2.93; H5 -4.89 -2.24 2.88; C6 -2.77 -1.83 2.78; H7 -2.86 -0.79 3.16; O8 -2.80 -1.74 1.35; C9 -1.43 -2.43 3.23; H10 -1.58 -3.05 4.14; H11 -1.09 -3.11 2.43; N12 -0.35 -1.46 3.51; C13 -0.64 -0.77 4.79; H14 -1.56 -0.18 4.71; H15 -0.74 -1.51 5.61; H16 0.19 -0.09 5.02; C17 0.93 -2.19 3.65; H18 0.86 -2.93 4.48; H19 1.73 -1.47 3.86; H20 1.15 -2.72 2.71; C21 0.56 4.00 3.53; H22 -0.53 4.13 3.51; H23 1.01 4.47 4.41; H24 0.99 4.51 2.64; C25 0.92 2.55 3.44; O26 0.06 1.69 3.25; C27 2.39 2.20 3.44; H28 3.00 3.05 3.84; H29 2.66 2.13 2.35; N30 2.69 0.94 4.09; C31 2.61 1.08 5.54; H32 1.62 1.46 5.83; H33 3.38 1.78 5.94; H34 2.76 0.10 6.02; C35 3.99 0.42 3.69; H36 4.02 0.27 2.60; H37 4.17 -0.55 4.17; H38 4.83 1.10 3.96; Cu(s) -1.42 -0.89 0.10; Cu(s) 1.07 -0.96 0.02; Cu(s) -0.22 1.31 -0.01; Cu(s) -2.79 -3.27 0.03; Cu(s) -4.15 -0.91 0.06"}, "run_times": ["a search for a fragment's poses with the learned potential PET-MAD (138 atoms): 1,275 s on 16 vCPUs (AMD EPYC).", "relaxations with a learned potential, and not DFT (138 atoms): 20 s on one shared H100.", "rev-vdW-DF2 relaxation of a slab, 5 runs (100 to 138 atoms): 52 to 601 s each on 16 vCPUs (AMD EPYC, Intel Xeon).", "rev-vdW-DF2 single point on a slab, with a search for lower electronic states, 3 runs (100 to 138 atoms): 39 to 812 s each on 16 vCPUs (AMD EPYC, Intel Xeon).", "r²SCAN+rVV10 single point on a slab, with a search for lower electronic states, 2 runs (100 to 138 atoms): 264 to 616 s each on 16 vCPUs (AMD EPYC, Intel Xeon).", "optB88-vdW single point on a slab, with a search for lower electronic states, 2 runs (100 to 138 atoms): 194 to 331 s each on 16 vCPUs (Intel Xeon).", "RPBE single point on a slab, with a search for lower electronic states, 2 runs (100 to 138 atoms): 118 to 120 s each on 16 vCPUs (AMD EPYC, Intel Xeon).", "rev-vdW-DF2 force constants of an adsorbate by finite differences in the DFT code, 7 runs (138 atoms): 725 to 3,377 s each on 16 vCPUs (AMD EPYC, Intel Xeon)."]}